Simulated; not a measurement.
{"formula": "Rh2TaSn", "space_group": "I4/mmm", "property": "orbital make-up of the electronic states", "method": {"name": "r²SCAN, with Löwdin's projections of the states", "program": "our DFT code", "known_error": "In our tests on 61 crystals, our DFT code and VASP agreed within 0.05 eV on a centre and 1 point on a share nine times in ten, but another choice of orbitals often changes a share by 10 to 60% of itself, and typically moves a centre by 0.1 eV, or by 0.3 for an early metal's d and 0.7 for a metal's p."}, "notes": ["Our DFT code projects the states on free atoms' orbitals, made orthogonal by Löwdin's method, and our own script averages over energy, so counts and shares are approximate.", "A shell's centre is the mean energy of the middle 80% of its filled states, over all its element's atoms, and its marks are the means around their 10% and 90% points. Its count includes its share of the bonds, so a formally empty shell has one too.", "Energies are from the Fermi level, and states are counted down to −12 eV, or −17 for Ta 5d, Sn 5s and Sn 5p. A shell may have gaps between its marks, so its centre is a mean and needn't be a level. Weight in a distant band can pull a mark far out, and the centre too.", "Densities of states are of both spins, and are converged to about 5%, except beside narrow peaks and in dips. Those at the Fermi level are averaged over about 0.1 eV, so beside a steep edge they take in its tail.", "The rest of the states lies in shells that aren't named, such as most elements' outer s, or in no orbital, as between the atoms. Most metals' empty p shells aren't projected on, so their neighbours' counts and shares take in part of that weight.", "These states are calculated without spin–orbit coupling, which would split Sn 5p and Ta 5d."], "caution": "The crystal's structure or ground state is in some doubt; see the notes after the results.", "structure": {"cell": {"a": 4.117, "c": 7.584}, "sites": [["Rh", "4d", 0, 0.5, 0.25], ["Ta", "2a", 0, 0, 0], ["Sn", "2b", 0, 0, 0.5]], "relaxed_in": "r²SCAN", "starting_structure": "a calculated one from the Alexandria database"}, "values": {"filled_shells": {"Rh 4d": {"electrons_per_atom": 8.4, "centre_eV": -3.33, "lower_mark_eV": -5.3, "upper_mark_eV": -1.5}, "Ta 5d": {"electrons_per_atom": 3.9, "centre_eV": -3.45, "lower_mark_eV": -6.3, "upper_mark_eV": -0.7}, "Sn 5s": {"electrons_per_atom": 1.2, "centre_eV": -9.31, "lower_mark_eV": -10.5, "upper_mark_eV": -4.2}, "Sn 5p": {"electrons_per_atom": 2.8, "centre_eV": -4.58, "lower_mark_eV": -6.7, "upper_mark_eV": -1.4}}, "states_at_the_fermi_level_per_eV_per_atom": 0.66, "mean_states_per_eV_per_atom_in_ranges_from_the_fermi_level": {"−1.5 to 0 eV": 0.41, "−0.3 to 0 eV": 0.59, "0 to 0.3 eV": 0.62, "0 to 1.5 eV": 0.81}, "shares_at_the_fermi_level_percent": {"Rh 4d": 52, "Ta 5d": 33, "Sn 5p": 11, "the rest": 3}, "states_at_the_fermi_level_per_eV_per_atom_of_its_element": {"Rh 4d": 0.69, "Ta 5d": 0.88, "Sn 5s": 0.01, "Sn 5p": 0.29}}, "ground_state": {"method": "r²SCAN", "program": "our DFT code", "energy_above_hull_meV_per_atom": 80, "magnetic_order": "ferromagnetic", "kind_of_order_is_decided_in_this_method": false}, "notes_on_the_results": {"notes": ["Within 1.5 eV of the Fermi level the density of states, per eV and atom and averaged over about 0.1 eV, is highest (1.45) at +0.85 eV. It stays above half of that from +0.58 to +1.23 eV. Within 1.5 eV of the Fermi level it is lowest (0.21) at −0.70 eV.", "The remaining notes are on the crystal's structure and ground state.", "The magnetic order is undecided, since the lowest states are too close to rank with confidence. DFT often gives a metal weak moments that the real one lacks, so this one's may not be real."]}, "run_times": {"this_property": ["Our DFT code, r²SCAN single point with density of states (4 atoms, 10×10×10 k-mesh, 18×18×18 k-mesh for the density of states, spin-polarised): 27 s on 16 vCPUs (Intel Xeon)."]}}